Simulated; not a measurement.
{"formula": "Sc2Co3Si", "space_group": "R-3m", "property": "magnetocrystalline anisotropy and orbital moments", "method": {"name": "r²SCAN with spin–orbit coupling, in the projected form, by second variation, summed by tetrahedra, without the spins' canting", "program": "dft", "known_error": "On 20 ferromagnetic metals in our tests, given their measured structures and orders, it had the measured easy direction for 16 and the anisotropy constant within a factor of two for 10, but another order can reverse its sign. r²SCAN has no unique form for spins that can tilt. On 60 random magnets with small cells, in the DFT code but with smearing, older PAW data and coarser k-meshes, the spin–orbit part in its multicollinear form, which we trust less, differed from the projected form's by a median of 21%, and had the other sign for 6."}, "notes": ["The anisotropy field is 2K/M, the magnetic hardness is √(K/μ₀M²), and the bound on the energy product is for a coercivity as large as that field.", "The anisotropy is for 0 K, and includes the dipolar energy. We haven't tested the orbital moments against measurements.", "The remaining notes are on the crystal's structure and ground state.", "r²SCAN puts the magnetic metals Cr, Fe and Co too low in energy beside many of their compounds, so one that has been made can seem unstable, most of all where that element is among its competing phases.", "r²SCAN can give a metal moments that are too large, or that the real one lacks, and can choose the wrong order."], "caution": "The crystal's structure or ground state is in some doubt; see the notes after the results.", "structure": {"cell": {"a": 4.948, "c": 11.641}, "sites": [["Sc", "6c", 0, 0, 0.3775], ["Co", "9d", 0.5, 0, 0.5], ["Si", "3a", 0, 0, 0]], "relaxed_in": "r²SCAN", "starting_structure": "a guess, made by putting other elements into a known structure and scaling its cell"}, "values": {"anisotropy_constant_MJ_per_m3": 0.18, "anisotropy_energy_meV_per_magnetic_atom": 0.031, "easy_axis": "c", "direction_is_clear_of_the_k_point_error": true, "anisotropy_field_T": 1.2, "magnetic_hardness_parameter": 1.26, "bound_on_the_energy_product_kJ_per_m3": 29, "spin_magnetisation_T": 0.38, "orbital_moments_μB": {"spins along c": {"Sc": -0.007, "Co": 0.056, "Si": -0.002}, "spins along a": {"Sc": -0.009, "Co": 0.057, "Si": -0.001}}}, "ground_state": {"method": "r²SCAN", "program": "dft", "energy_above_hull_meV_per_atom": 37, "magnetic_order": "ferromagnetic"}, "notes_on_the_results": {"notes": ["Spin–orbit coupling is added to the collinear state by second variation. In r²SCAN the spin moments within atomic spheres are Sc −0.18, Co 1.17 μB.", "The easy axis is c. Spins at right angles to it, along a, cost 0.0314 meV per magnetic atom more, so K = 0.184 MJ/m³, to within about 0.009 from the k-points and how they are summed.", "In meV per magnetic atom, the energy along a less that along c is made of +0.0380 from spin–orbit coupling in second variation with smearing, +0.0024 from removing the smearing and −0.0090 from the dipolar fields between the atoms (without a sample's shape). Half the change in each element's spin–orbit energy is Sc −0.0028, Co +0.0387, Si +0.0025. That splits what two elements cause together equally between them, and would add up to the first part if second order were exact.", "Orbital moments are means over a site's atoms, projected on orthogonalised (Löwdin) atomic orbitals, in second variation, and positive where parallel to the atom's spin.", "The dipolar part is summed over the spin density of the run without spin–orbit coupling. It leaves out each atom's field on itself, taking an atom to be all the points that lie nearest to it. With touching spheres as the atoms, it would be −0.008 meV per magnetic atom, in place of −0.009.", "In its projected form, r²SCAN sees the spin density only along the direction that is being tested, so a tilt of the spins away from that direction has no exchange field. Symmetry lets the spins cant when they lie along some of these directions. The projected form leaves out the energy of that canting, which can exceed the whole anisotropy, and reverse its sign.", "The finest k-mesh has 4,096 points. The directions' energies are summed on it by tetrahedra, which have no smearing but converge more slowly with the k-mesh. The density, the spin and orbital moments and the elements' shares have a Gaussian smearing of 0.1 eV. The PAW data and the cutoff, of 561 eV, are the defaults of the DFT code.", "The remaining notes are on the crystal's structure and ground state.", "Another structure of this formula, one from the Materials Project in space group P6_3/mmc, lies 22 meV per atom below the crystal."]}, "run_times": {"this_property": ["r²SCAN single point (6 atoms, 8×8×8 k-mesh, spin-polarised): 11 s on 4 vCPUs (Intel Xeon).", "NumPy and SciPy, dipolar sum over the spin density: 2 s on 4 vCPUs (Intel Xeon).", "r²SCAN single point with force-theorem magnetic anisotropy, continued from the converged state (6 atoms, 8×8×8 k-mesh, 16×16×16 k-mesh for the non-self-consistent bands, spin-polarised): 81 s on 4 vCPUs (Intel Xeon).", "Together these used 6.3 vCPU-minutes."]}}